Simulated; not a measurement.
{"formula": "CsErZnTe3", "space_group": "Cmcm", "property": "relaxed structure and ground state", "method": {"name": "r²SCAN+rVV10", "program": "our DFT code", "spin_orbit_shift_from": {"band gap": "r²SCAN+SOC in VASP"}, "in_general": "The crystal is relaxed with density functional theory in our DFT code, a plane-wave PAW code, using r²SCAN+rVV10, with spin. That is r²SCAN, a meta-GGA functional, with the nonlocal rVV10 term for dispersion forces. DFT starts from a learned potential's guess (PET-MAD or PET-OMat) where that lies near the starting structure, and from the starting structure too where the guess goes far. A few collinear magnetic orders are tried wherever a moment survives, and the relaxation keeps the starting symmetry unless such an order lowers it. All this is at 0 K, for perfectly ordered crystals, without zero-point energy, spin–orbit coupling or a Hubbard U.", "caveats": ["The edges weren't searched for, so the gap with spin–orbit coupling may be narrower.", "Holding 4f in the core leaves false steps in formation energy. Beyond La's own error against measurement, our sesquioxides in plain r²SCAN are bound too weakly by 0.4 eV for each Pr, 0.25 for Nd and 0.1 for Sm, and too strongly by up to 0.1 for Tb to Er and 0.2 for Tm.", "The steps are smaller in alloys. The energy above competing phases mostly cancels these steps. A frozen 4f shell overstates the lanthanides' contraction. In our r²SCAN tests against measured cells, insulators' volumes were typically 2% too large with Pr or Nd and 1 to 2% too small with Dy to Tm, against 0.5% too large with Y, La or Lu.", "Our PAW files hold the 4f electrons of Er in the core, as those of a trivalent ion, so its 4f moments and levels are left out unless a method treats that shell by name."]}, "notes": ["Er is calculated as trivalent, with its 4f electrons held in the core, so their moment and levels are left out. Its PAW file is pslibrary's, regenerated by Quantum ESPRESSO 7.5's atomic code with an added f projector that was set by agreement with VASP.", "Holding 4f in the core leaves false steps in formation energy. Beyond La's own error against measurement, our sesquioxides in plain r²SCAN are bound too weakly by 0.4 eV for each Pr, 0.25 for Nd and 0.1 for Sm, and too strongly by up to 0.1 for Tb to Er and 0.2 for Tm. Gd's and Lu's, with 4f in the valence, are 0.15 and 0.2 too weak on that scale. The steps are smaller in alloys. The energy above competing phases mostly cancels these steps. A frozen 4f shell overstates the lanthanides' contraction. In our r²SCAN tests against measured cells, insulators' volumes were typically 2% too large with Pr or Nd and 1 to 2% too small with Dy to Tm, against 0.5% too large with Y, La or Lu."], "structure": {"cell": {"a": 4.353, "b": 16.746, "c": 11.537}, "sites": [["Cs", "4c", 0, 0.2552, 0.25], ["Er", "4a", 0, 0, 0], ["Zn", "4c", 0, 0.5402, 0.25], ["Te", "4c", 0, 0.942, 0.25], ["Te", "8f", 0, 0.3779, 0.5555]], "relaxed_in": "r²SCAN+rVV10", "starting_structure": "a measured one from the Crystallography Open Database", "before_relaxation": {"space_group": "Cmcm", "cell": {"a": 4.36, "b": 16.706, "c": 11.534}, "sites": [["Cs", "4c", 0, 0.2552, 0.25], ["Er", "4a", 0, 0, 0], ["Zn", "4c", 0, 0.5398, 0.25], ["Te", "4c", 0, 0.9412, 0.25], ["Te", "8f", 0, 0.3779, 0.5552]]}}, "values": {"volume_Å3_per_atom": 35.04, "density_g_per_cm3": 5.91, "band_gap_eV": 1.71, "least_direct_gap_eV": 1.71, "band_gap_with_spin_orbit_eV": 1.48, "magnetic_order_without_4f_moments": "none"}, "measured": ["Measured at 153 K: a = 4.360 Å, b = 16.706 Å and c = 11.534 Å (Yao et al., Inorganic Chemistry, 2004; COD 4312036). The relaxed volume is 0.1% larger. In the measured cell, the relaxed fractional coordinates put every atom within 0.02 Å of its measured place."], "notes_on_the_results": {"notes": ["Relaxed CsErZnTe₃: space group Cmcm, 12 atoms in the primitive cell, 35.04 Å³ per atom, 5.91 g/cm³", "Neighbours: Cs has 8 Te (2 at 3.81, 4 at 3.84 and 2 at 4.08 Å). Er has 6 Te (2 at 3.04 and 4 at 3.05 Å) [ErTe₆ octahedron]. Zn has 4 Te (2 at 2.63 and 2 at 2.73 Å) [ZnTe₄ tetrahedron, angles 106 to 117°]. Te1 has 2 Zn at 2.73 Å (106° apart), 2 Er at 3.04 Å and 2 Cs at 3.81 Å. Te2 has 1 Zn at 2.63 Å, 2 Er at 3.05 Å and 3 Cs (2 at 3.84 and 1 at 4.08 Å). The shortest Er–Zn distance is 3.68 Å.", "Formation energy: −1.298 eV per atom, from bcc Cs (space group Im-3m), hcp Er (space group P6_3/mmc; taken without spin, though weak 5d moments would lower it by about 20 meV per atom), hcp Zn (space group P6_3/mmc) and trigonal Te (space group P3_121).", "Magnetism: no moments survive from a start with parallel spins. Er's 4f moment is left out, since its 4f electrons are held in the core.", "Band gap (r²SCAN+rVV10): 1.71 eV, direct, at Γ.", "Band gap in VASP's r²SCAN, with spin–orbit coupling: 1.50 eV, against 1.73 eV without it. The edges weren't searched for, so the gap with it may be narrower. The same change would take the gap in our DFT code's r²SCAN+rVV10 to 1.48 eV, and leave it direct, or nearly so.", "In VASP's r²SCAN the coupling raises the formation energy by 0.013 eV per atom, which would take the value in our DFT code's r²SCAN+rVV10 to −1.285."]}, "run_times": {"this_calculation": ["Our DFT code, r²SCAN+rVV10 single point (12 atoms, 24 k-points, spin-polarised): 42 s on 4 vCPUs (Intel Xeon).", "Our DFT code, r²SCAN+rVV10 relaxation (12 atoms, 24 k-points, 6 steps): 21 s on 4 vCPUs (AMD EPYC).", "Our DFT code, r²SCAN+rVV10 relaxation (12 atoms, 120 k-points, 3 steps): 10 s on 16 vCPUs (AMD EPYC).", "Our DFT code, r²SCAN+rVV10 single point with band energies (12 atoms, 24 k-points, bands at 49 k-points): 6 s on 16 vCPUs (AMD EPYC).", "Our DFT code, r²SCAN+rVV10 single point with band energies (12 atoms, 24 k-points, bands at 8 k-points): 11 s on 4 vCPUs (AMD EPYC)."]}}